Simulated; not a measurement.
{"formula": "K3YF6", "space_group": "P2_1/c", "property": "orbital make-up of the electronic states", "method": {"name": "r²SCAN, with Löwdin's projections of the states", "program": "our DFT code", "known_error": "In our tests on 61 crystals, our DFT code and VASP agreed within 0.05 eV on a centre and 1 point on a share nine times in ten, but another choice of orbitals often changes a share by 10 to 60% of itself, and typically moves a centre by 0.1 eV, or by 0.3 for an early metal's d and 0.7 for a metal's p."}, "notes": ["Our DFT code projects the states on free atoms' orbitals, made orthogonal by Löwdin's method, and our own script averages over energy, so counts and shares are approximate.", "A shell's centre is the mean energy of the middle 80% of its filled states, over all its element's atoms, and its marks are the means around their 10% and 90% points. Its count includes its share of the bonds, so a formally empty shell has one too.", "What a shell has below the lowest energy that is counted, as in the 2s bands of N, O and F, is left out, so its count can be short.", "Energies are from the valence-band top, and states are counted down to −12 eV, or −17 for K 3p. A shell may have gaps between its marks, so its centre is a mean and needn't be a level. Weight in a distant band can pull a mark far out, and the centre too.", "The shares of the highest filled and the lowest empty state are means over any states that are degenerate with them. Those within 0.3 eV can differ, since a flatter band nearby can outweigh that state.", "The d shell of Y is wide enough to take in part of the neighbours' states, so its weight in the filled states can be too high.", "The remaining notes are on the crystal's structure and ground state.", "The gap of a halide in r²SCAN is typically 25 to 35% too narrow, by our tests."], "caution": "Some of these results are doubtful; see the notes after them.", "structure": {"cell": {"a": 6.291, "b": 6.57, "c": 10.805, "beta": 124.17}, "sites": [["K", "2a", 0, 0, 0], ["K", "4e", 0.2224, 0.0556, 0.7426], ["Y", "2d", 0.5, 0, 0.5], ["F", "4e", 0.1706, 0.1786, 0.4496], ["F", "4e", 0.2507, 0.7328, 0.4225], ["F", "4e", 0.3965, 0.0643, 0.2751]], "relaxed_in": "r²SCAN", "starting_structure": "a calculated one from the Materials Project"}, "values": {"filled_shells": {"K 3p": {"electrons_per_atom": 6.0, "centre_eV": -9.21, "lower_mark_eV": -9.4, "upper_mark_eV": -8.9}, "Y 4d": {"electrons_per_atom": 1.0, "centre_eV": -1.19, "lower_mark_eV": -1.4, "upper_mark_eV": -0.9}, "F 2p": {"electrons_per_atom": 5.7, "centre_eV": -0.59, "lower_mark_eV": -1.3, "upper_mark_eV": -0.1}}, "shares_within_0.3_eV_of_the_valence_band_top_percent": {"F 2p": 98, "the rest": 2}, "shares_within_0.3_eV_of_the_conduction_band_bottom_percent": {"F 2p": 1, "the rest": 98}, "shares_of_the_highest_filled_state_percent": {"F 2p": 99, "the rest": 1}, "shares_of_the_lowest_empty_state_percent": {"the rest": 100}}, "ground_state": {"method": "r²SCAN", "program": "our DFT code", "energy_above_hull_meV_per_atom": 22, "magnetic_order": "none"}, "notes_on_the_results": {"notes": ["The highest energy at which K 3p holds most of the states is −8.87 eV, and the next band begins 7.35 eV above that.", "The rest of the states lies in shells that aren't named, such as most elements' outer s, or in no orbital, as between the atoms. At the conduction-band bottom it is so large that the named shells are a poor description. Most metals' empty p shells aren't projected on, so their neighbours' counts and shares take in part of that weight."]}, "run_times": {"this_property": ["Our DFT code, r²SCAN single point with density of states (20 atoms, 48 k-points, 567-point k-mesh for the density of states): 35 s on 16 vCPUs (AMD EPYC)."]}}